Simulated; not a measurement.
{"formula": "Sc3AsSe2", "space_group": "C2/m", "property": "optical response and colour of a metal", "method": {"name": "r²SCAN", "program": "dft", "known_error": "In our tests on 21 metals, its reflectance near 633 nm missed the measured one by 4 percentage points in the median, but by 19 to 28 in copper, TiN and AuAl₂, and in an earlier test by 38 in VN."}, "notes": ["The spectrum is that of independent particles, without local fields or spin–orbit coupling. The free electrons' damping isn't calculated, but taken as 0.1 eV. The transitions between bands are smeared by 0.1 eV, and their lifetimes, which would smooth peaks and dips, are left out.", "A reflectance is a flat surface's at normal incidence, and the colour is that of its mirror reflection in daylight. They and ε are means over polarisations. The film is free-standing and has that mean ε, and the sunlight is AM1.5G. The sphere is far smaller than the wavelength, and a value for a range is a mean over photon energy. The dip is the lowest clear local minimum from 390 to 750 nm, and its place is only rough.", "The lowest plasmon is taken as the first energy at which ε₁ rises through zero with an ε₂ under 2, or under 5 if that zero is sharp. The strongest peak of energy loss can lie far higher. Over 8 eV ε₁ often grazes zero, so the plasmon can be many eV wide, and another zero could have counted. Its energy hasn't been tested against measurement."], "structure": {"cell": {"a": 6.689, "b": 11.597, "c": 6.718, "beta": 109.33}, "sites": [["Sc", "4i", 0.2646, 0, 0.762], ["Sc", "8j", 0.249, 0.3286, 0.762], ["As", "4g", 0, 0.333, 0], ["Se", "2a", 0, 0, 0], ["Se", "2d", 0, 0.5, 0.5], ["Se", "4h", 0, 0.1643, 0.5]], "relaxed_in": "r²SCAN", "starting_structure": "a guess, made by putting other elements into another crystal's structure, and relaxing or resizing it with learned potentials"}, "values": {"unscreened_plasma_energy_of_free_electrons_eV": 4.13, "least_unscreened_plasma_energy_over_polarisations_eV": 3.81, "polarisation_of_plasmon_and_onset": "in the direction in which the crystal conducts best", "lowest_plasmon_eV": 18.41, "interband_onset_eV": null, "reflectance_percent": {"450 nm": 26, "550 nm": 18, "633 nm": 14, "650 nm": 14}, "permittivity_at_633_nm": {"ε1": 2.3, "ε2": 2.7}, "dip_in_reflectance": {"wavelength_nm": 650, "reflectance_percent": 14}, "interband_ε2": {"0.5 eV": 32, "0.75 eV": 14, "1 eV": 5.0, "1.25 eV": 3.0, "1.5 eV": 2.4, "2 eV": 2.6, "3 eV": 6.4, "5 eV": 9.2}, "colour_CIELAB": {"L*": 50, "a*": -1, "b*": -13, "C*": 13}, "sunlight_absorbed_by_an_opaque_piece_percent": 53, "daylight_through_a_10_nm_film_percent": 70, "width_of_hyperbolic_range_eV": 0.0, "absorption_of_a_small_sphere_in_water_um2_per_um3": {"400 to 700 nm": 13, "700 to 1350 nm": 23}, "mean_interband_ε2_from_800_to_2500_nm": 9.8}, "ground_state": {"method": "r²SCAN", "program": "dft", "energy_above_hull_meV_per_atom": 4, "magnetic_order": "none"}, "notes_on_the_results": {"notes": ["The free electrons' plasma energy is 4.13 eV (4.3 along b, 4.3 at 36° from a and 3.8 at 16° from c). The plasmon is given for light polarised in the direction in which the crystal conducts best. That polarisation's ε₁ first rises through zero at 1.74 eV, but with an ε₂ of 2.5 that is too damped to count as a plasmon. With such a loss a zero counts only if its width is under a fifth of its energy, and this one's width is 0.45 eV. The lowest zero that is sharp, or has little loss, is the plasmon at 18.41 eV.", "Up to 8 eV, the mean ε₂ of the transitions between bands has a local peak of 9.3 at 5.2 eV. For light polarised in the direction in which the crystal conducts best, the ε₂ of the transitions between bands is already over 1 at 0.3 eV, the lowest energy that is looked at, so no onset is given. A clear window, in which it stays under 1 just above the plasmon, is looked for only where the plasmon lies under 5 eV.", "Between 0.5 and 5 eV, a small sphere of it in water absorbs with its most prominent peak at 1.51 eV, where its cross-section for each volume is 57 μm² per μm³ and ε is −3.3 + 2.5i for the polarisation that absorbs most. The sphere's plasmon needs ε₁ near −3.5 and a small ε₂.", "From 7.05 eV to 7.63 eV, ε₁ is negative for one polarisation and positive for another, and that is the widest of several such stretches. But to count as hyperbolic it has to be larger in size than ε₂ in both, and no such range is 0.05 eV wide. Within that stretch it comes nearest at 7.36 eV, where ε is −0.35 + 6.3i at 8° from c and 0.39 + 6.0i nearly perpendicular to the bc plane."]}, "run_times": {"this_property": ["r²SCAN single point with independent-particle optics (12 atoms, 294 k-points, 101 empty bands): 35 min on 16 vCPUs (AMD EPYC)."]}}